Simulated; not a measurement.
{"material": "amorphous SiO₂/largely crystalline HfO₂ with an oxide layer of 75% Ta and 25% P", "family": "dipole layers between amorphous silica and largely crystalline hafnia", "design": {"dopant": "Ta", "codopant": "P", "share": 25}, "added_cations_1e14_per_cm2": {"P": 1.81, "Ta": 5.44}, "method": "Learned potentials made this structure. NEP89 quenched the two films, and PET-MAD relaxed them, and then, with every mass set to 25 u, melted the middle of the stack at 5000 K, held it at 3200 K for 4.5 ps, cooled it to 1400 K in 9 ps and then to 100 K, and relaxed it. r²SCAN at 500 eV (PAW, Γ point, dipole correction) then relaxed it for up to 12 steps, towards 0.12 eV/Å. Atoms tagged 0 stayed where the potentials put them, and those tagged 2 moved as one body. The undoped stacks' and crystalline oxides' values were calculated beforehand in the DFT code, with the same PAW files. A threshold shift is the vacuum step of a blank, which is the same stack with a layer of HfO₂, less this stack's. In trials with P alone, no chain of bonds joined the silica to the hafnia in 3 of 16 cells. The shift of such a cell is that of two separate faces with the oxide between them, and not of a bonded gate stack.", "check_against_measurements": "This method missed its check: for six elements, differences between mean shifts were 0.32 V off, where 0.25 was allowed and predicting no change gives 0.44. That supports a large change's direction, and not its size. The other quantities are unchecked.", "limits": "There is no silicon channel, gate metal or fixed charge, and the layer was put at the interface by hand. The potentials have no explicit long-range electrostatics. PET-MAD's energies favour large dipoles more than r²SCAN's do, so it probably exaggerates differences between layers. The slab's free faces can set its gap. The melt's height is fixed by an assumed volume for each oxide, which the added thickness mostly repeats.", "note": "This is one small glass. Its step scatters from glass to glass by 0.6 to 1.2 V, depending on the layer, so only the mean of many is a prediction. A state's shares are as the DFT code divides it among the atoms, and another division would give other shares.", "zero_of_the_shifts": "The blank only adds HfO₂ to HfO₂, which should shift nothing, yet its vacuum step lies 0.26 ± 0.05 V from that of the stack with no layer, for an unknown cause. So the zero of these shifts is unsure by about that much, and those from the blank were mostly more negative than the measured ones. This layer's mean shift is negative from the blank and positive from the stack with no layer, so the calculation doesn't show which way it moves a threshold.", "threshold_shift_of_all_cells_V": {"mean": -0.209, "standard_error": 0.077, "cells": 125, "mean_from_the_stack_with_no_layer": 0.042}, "r2SCAN": {"vacuum_step_hafnia_less_silica_eV": -1.095, "slab_gap_eV": 4.161, "highest_filled_state_shares": {"Si": 0.0, "O": 0.96, "Hf": 0.03, "Ta": 0.01, "P": 0.0}, "lowest_empty_state_shares": {"Si": 0.01, "O": 0.37, "Hf": 0.1, "Ta": 0.52, "P": 0.01}, "threshold_shift_V": 0.133, "largest_force_left_eV_per_angstrom": 0.043, "dopants": {"P": {"effective_coordination_number": 3.97, "oxygen_bond_angstrom": 1.526, "share_of_its_oxygens_on_Si": 0.25, "share_of_its_oxygens_on_Hf": 0.25}, "Ta": {"effective_coordination_number": 4.92, "oxygen_bond_angstrom": 1.934, "share_of_its_oxygens_on_Si": 0.11, "share_of_its_oxygens_on_Hf": 0.56}}, "Si_O_Si_bridges": 44, "oxygens_on_one_Si": 8, "O_O_bonds": 0}, "structure_from_the_learned_potentials": {"cell_angstrom": [10.5, 10.5, 30.0], "elements": "Si O Si O O Si Si O Si O O O O Si O Si O O O O Si O Si O O Si Si Si O O O O Si O O Si O O O Si O O O Si O Si O O O O O O O Si Si O O O O O O O Si Si Si O Si O O Si O O Hf Hf Hf Hf Hf O O O Hf Hf O Hf Hf O O O O O O Hf O O O O O O Hf Hf O Hf O O O O O O Hf O O O Hf O Hf O Hf Hf O O O O O Hf O Hf O O O O O Hf Hf O Hf Hf O O O O O O O O O O O Ta O O O O O Ta O Ta O P P Ta Ta O O O O O Ta O O O O O", "tags": "1111001010010000000001011110000101010010101000101011001100011111111100112221222221112211211212121111121211121212221211212212121212211221211121221111111111111111111111111111", "positions_angstrom": [[7.973, 5.178, 8.922], [6.83, 0.545, 14.091], [1.338, 1.902, 11.766], [2.938, 2.129, 12.091], [0.617, 8.298, 5.902], [5.634, 7.336, 8.583], [5.355, 1.13, 13.801], [6.863, 6.361, 9.033], [7.959, 9.872, 14.163], [8.092, 10.269, 7.979], [0.619, 5.64, 6.038], [4.788, 7.999, 9.807], [3.835, 1.949, 5.412], [0.667, 4.243, 6.868], [4.625, 6.351, 7.757], [8.202, 0.136, 6.384], [4.425, 3.103, 7.654], [7.179, 9.641, 5.572], [0.771, 4.534, 8.467], [8.822, 2.155, 8.613], [4.677, 1.736, 8.492], [4.696, 2.403, 14.632], [8.435, 2.931, 7.246], [2.214, 8.972, 10.006], [5.463, 1.661, 12.25], [2.773, 7.041, 13.048], [4.175, 1.395, 11.318], [1.352, 7.004, 6.498], [7.817, 1.752, 6.261], [5.42, 7.312, 5.411], [9.778, 3.491, 6.546], [10.11, 9.678, 10.475], [3.579, 0.453, 6.055], [9.219, 1.615, 11.421], [2.006, 3.444, 6.436], [3.694, 8.809, 10.704], [9.753, 10.49, 5.904], [1.272, 7.04, 8.132], [3.611, 8.041, 12.124], [5.799, 8.831, 5.977], [4.176, 10.31, 11.006], [2.869, 7.014, 5.95], [10.469, 2.055, 16.207], [7.788, 0.97, 9.027], [6.238, 1.427, 8.816], [0.658, 9.84, 6.4], [8.534, 4.219, 10.196], [2.009, 0.063, 5.845], [9.273, 6.084, 8.537], [0.725, 9.852, 8.009], [7.662, 0.115, 10.387], [8.644, 9.752, 12.686], [3.978, 0.544, 7.633], [3.627, 3.347, 6.258], [0.862, 6.077, 12.15], [1.344, 0.958, 10.387], [5.976, 8.555, 7.57], [4.214, 4.76, 5.659], [7.401, 4.099, 7.769], [2.413, 5.571, 12.326], [10.324, 5.324, 13.185], [4.058, 2.121, 9.902], [9.316, 3.228, 11.273], [0.334, 6.007, 8.996], [8.967, 10.491, 11.314], [5.578, 6.636, 13.298], [0.997, 10.004, 9.66], [0.464, 3.294, 11.372], [4.566, 9.791, 5.494], [4.319, 6.324, 6.154], [1.011, 1.344, 13.259], [1.171, 7.512, 12.882], [6.975, 4.605, 23.058], [9.562, 2.852, 24.156], [4.312, 9.854, 24.149], [2.977, 4.621, 19.037], [9.564, 9.852, 24.154], [8.415, 1.105, 24.582], [5.566, 6.353, 22.573], [2.844, 6.354, 22.768], [1.728, 4.605, 23.06], [5.501, 6.371, 20.422], [4.247, 4.552, 20.585], [0.261, 2.843, 20.396], [9.561, 6.351, 24.155], [5.606, 4.608, 24.532], [10.26, 8.766, 17.42], [6.848, 6.002, 18.95], [0.355, 8.107, 24.522], [9.344, 3.825, 15.002], [6.683, 10.186, 18.942], [1.728, 8.105, 23.052], [4.262, 1.045, 20.057], [8.414, 4.605, 24.584], [6.922, 2.876, 16.325], [0.355, 4.6, 24.53], [9.594, 1.144, 20.752], [1.594, 1.264, 20.92], [2.757, 1.301, 18.563], [2.851, 7.952, 19.122], [6.946, 2.867, 19.13], [6.977, 8.1, 23.054], [4.108, 7.976, 20.722], [2.841, 2.857, 22.772], [6.693, 1.093, 20.973], [3.13, 1.742, 16.608], [1.726, 2.994, 18.937], [0.317, 2.847, 22.574], [5.353, 2.764, 20.415], [8.096, 6.351, 22.762], [6.636, 8.094, 20.915], [5.562, 2.863, 22.573], [6.978, 1.105, 23.054], [2.841, 9.856, 22.761], [0.55, 10.122, 20.322], [5.604, 1.106, 24.521], [4.936, 3.274, 16.415], [5.379, 9.711, 20.451], [8.415, 8.098, 24.582], [1.483, 4.57, 20.926], [8.091, 2.856, 22.767], [3.165, 8.108, 24.579], [4.607, 9.039, 18.509], [4.312, 2.856, 24.158], [1.199, 8.128, 20.784], [1.726, 1.104, 23.054], [5.637, 0.199, 16.416], [3.165, 1.103, 24.58], [8.519, 0.971, 17.377], [0.314, 9.856, 22.568], [5.606, 8.105, 24.525], [8.137, 1.064, 19.393], [2.547, 1.146, 14.679], [3.164, 4.608, 24.589], [4.313, 6.355, 24.158], [0.311, 6.255, 20.479], [5.564, 9.85, 22.566], [2.337, 9.868, 19.278], [9.457, 4.698, 20.498], [6.753, 4.579, 20.971], [0.321, 6.35, 22.575], [0.6, 0.651, 18.392], [0.355, 1.1, 24.528], [8.088, 9.852, 22.772], [8.074, 5.738, 14.127], [9.15, 9.484, 19.49], [0.393, 6.159, 10.607], [3.773, 6.478, 16.372], [4.382, 3.046, 18.475], [5.387, 7.677, 16.224], [9.353, 2.825, 18.817], [2.671, 7.743, 17.082], [5.469, 5.216, 15.756], [7.96, 4.557, 19.281], [7.302, 8.464, 14.628], [8.77, 2.897, 16.76], [8.583, 4.684, 17.454], [9.071, 4.647, 13.787], [9.142, 8.362, 18.381], [6.047, 9.261, 17.317], [6.482, 6.693, 14.752], [1.479, 10.32, 15.653], [4.231, 6.318, 18.632], [7.839, 8.301, 17.594], [1.655, 6.218, 19.022], [3.201, 6.787, 14.585], [10.388, 0.192, 16.575], [8.549, 3.742, 12.652], [4.055, 0.125, 13.938], [9.15, 10.216, 15.182], [9.442, 7.057, 19.128], [3.201, 4.705, 16.856]]}, "structure_after_r2SCAN": {"cell_angstrom": [10.5, 10.5, 30.0], "elements": "Si O Si O O Si Si O Si O O O O Si O Si O O O O Si O Si O O Si Si Si O O O O Si O O Si O O O Si O O O Si O Si O O O O O O O Si Si O O O O O O O Si Si Si O Si O O Si O O Hf Hf Hf Hf Hf O O O Hf Hf O Hf Hf O O O O O O Hf O O O O O O Hf Hf O Hf O O O O O O Hf O O O Hf O Hf O Hf Hf O O O O O Hf O Hf O O O O O Hf Hf O Hf Hf O O O O O O O O O O O Ta O O O O O Ta O Ta O P P Ta Ta O O O O O Ta O O O O O", "tags": "1111001010010000000001011110000101010010101000101011001100011111111100112221222221112211211212121111121211121212221211212212121212211221211121221111111111111111111111111111", "positions_angstrom": [[7.98, 5.197, 8.886], [6.991, 0.787, 13.971], [1.377, 1.98, 11.702], [2.988, 2.169, 12.091], [0.617, 8.298, 5.902], [5.634, 7.336, 8.583], [5.486, 1.33, 13.742], [6.863, 6.361, 9.033], [8.08, 10.087, 14.116], [8.092, 10.269, 7.979], [0.619, 5.64, 6.038], [4.816, 8.021, 9.804], [3.835, 1.949, 5.412], [0.667, 4.243, 6.868], [4.625, 6.351, 7.757], [8.202, 0.136, 6.384], [4.425, 3.103, 7.654], [7.179, 9.641, 5.572], [0.771, 4.534, 8.467], [8.822, 2.155, 8.613], [4.677, 1.736, 8.492], [4.812, 2.644, 14.49], [8.435, 2.931, 7.246], [2.287, 9.066, 9.945], [5.55, 1.802, 12.162], [2.766, 7.229, 12.971], [4.246, 1.476, 11.289], [1.352, 7.004, 6.498], [7.817, 1.752, 6.261], [5.42, 7.312, 5.411], [9.778, 3.491, 6.546], [10.171, 9.747, 10.455], [3.579, 0.453, 6.055], [9.274, 1.691, 11.379], [2.006, 3.444, 6.436], [3.757, 8.915, 10.65], [9.753, 10.49, 5.904], [1.272, 7.04, 8.132], [3.626, 8.235, 12.097], [5.799, 8.831, 5.977], [4.288, 10.405, 10.92], [2.869, 7.014, 5.95], [10.51, 2.387, 16.049], [7.788, 0.97, 9.027], [6.238, 1.427, 8.816], [0.658, 9.84, 6.4], [8.577, 4.265, 10.144], [2.009, 0.063, 5.845], [9.268, 6.095, 8.452], [0.725, 9.852, 8.009], [7.705, 0.149, 10.402], [8.754, 9.826, 12.662], [3.978, 0.544, 7.633], [3.627, 3.347, 6.258], [0.88, 6.246, 12.064], [1.398, 1.037, 10.328], [5.976, 8.555, 7.57], [4.214, 4.76, 5.659], [7.401, 4.099, 7.769], [2.434, 5.757, 12.242], [10.371, 5.478, 13.09], [4.052, 2.194, 9.88], [9.377, 3.298, 11.218], [0.314, 6.016, 8.957], [9.038, 10.565, 11.289], [5.644, 7.01, 13.198], [1.044, 10.068, 9.631], [0.523, 3.376, 11.296], [4.566, 9.791, 5.494], [4.319, 6.324, 6.154], [1.023, 1.464, 13.196], [1.168, 7.692, 12.769], [7.031, 5.031, 22.874], [9.618, 3.278, 23.973], [4.368, 10.28, 23.966], [3.013, 5.014, 18.89], [9.62, 10.277, 23.97], [8.471, 1.531, 24.398], [5.622, 6.779, 22.39], [2.9, 6.78, 22.585], [1.784, 5.031, 22.877], [5.547, 6.791, 20.242], [4.315, 4.96, 20.414], [0.309, 3.252, 20.216], [9.617, 6.776, 23.972], [5.662, 5.033, 24.349], [10.386, 9.141, 17.39], [6.87, 6.417, 18.748], [0.411, 8.533, 24.339], [9.35, 4.129, 14.916], [6.716, 10.592, 18.76], [1.784, 8.531, 22.869], [4.32, 1.45, 19.922], [8.47, 5.031, 24.401], [6.946, 3.188, 16.207], [0.411, 5.026, 24.347], [9.658, 1.554, 20.594], [1.66, 1.684, 20.732], [2.815, 1.709, 18.428], [2.886, 8.361, 18.92], [7.014, 3.29, 18.967], [7.033, 8.526, 22.871], [4.145, 8.377, 20.535], [2.897, 3.283, 22.589], [6.753, 1.514, 20.794], [3.213, 2.118, 16.444], [1.769, 3.399, 18.758], [0.373, 3.273, 22.391], [5.421, 3.175, 20.243], [8.152, 6.777, 22.579], [6.686, 8.507, 20.725], [5.618, 3.289, 22.389], [7.034, 1.531, 22.871], [2.897, 10.281, 22.577], [0.618, 10.531, 20.158], [5.66, 1.532, 24.338], [4.958, 3.586, 16.268], [5.408, 10.109, 20.264], [8.471, 8.523, 24.398], [1.55, 4.983, 20.742], [8.147, 3.282, 22.584], [3.221, 8.534, 24.396], [4.682, 9.393, 18.326], [4.368, 3.282, 23.975], [1.248, 8.535, 20.596], [1.782, 1.53, 22.871], [5.705, 0.511, 16.2], [3.221, 1.529, 24.396], [8.586, 1.304, 17.247], [0.37, 10.282, 22.385], [5.662, 8.531, 24.342], [8.186, 1.448, 19.256], [2.679, 1.402, 14.525], [3.22, 5.034, 24.406], [4.369, 6.781, 23.975], [0.37, 6.662, 20.308], [5.62, 10.276, 22.382], [2.428, 10.278, 19.13], [9.528, 5.095, 20.295], [6.826, 5.016, 20.791], [0.377, 6.776, 22.392], [0.673, 1.061, 18.263], [0.411, 1.526, 24.345], [8.144, 10.278, 22.589], [8.071, 5.964, 13.874], [9.188, 9.879, 19.391], [0.348, 6.244, 10.552], [3.832, 6.82, 16.279], [4.432, 3.406, 18.334], [5.453, 7.967, 16.121], [9.404, 3.201, 18.645], [2.725, 8.131, 16.893], [5.511, 5.515, 15.609], [8.008, 4.992, 19.094], [7.392, 8.73, 14.661], [8.793, 3.218, 16.64], [8.596, 5.047, 17.268], [9.081, 4.861, 13.654], [9.208, 8.759, 18.282], [6.133, 9.604, 17.142], [6.546, 6.959, 14.644], [1.613, 10.645, 15.588], [4.261, 6.706, 18.456], [7.939, 8.707, 17.454], [1.7, 6.618, 18.843], [3.218, 7.008, 14.488], [10.501, 0.55, 16.453], [8.616, 3.855, 12.583], [4.186, 0.32, 13.87], [9.279, 10.463, 15.105], [9.449, 7.433, 19.016], [3.245, 5.043, 16.732]]}, "run_times": ["melt and quench of 2 cells with the learned potential PET-MAD, 64 runs (172 atoms): 3,131 to 8,071 s each on 4 vCPUs (AMD EPYC).", "r²SCAN relaxation, 128 runs (172 atoms): 114 to 1,486 s each on 16 vCPUs (AMD EPYC, Intel Xeon).", "HSE06 single point, 4 runs (172 atoms): 612 to 1,026 s each on 16 vCPUs (AMD EPYC, Intel Xeon)."]}